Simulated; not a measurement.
{"formula": "Y2CrO5", "space_group": "Pnma", "property": "electric field gradients and quadrupole couplings", "method": {"name": "r²SCAN+U (U = 1 eV on Cr)", "program": "dft", "known_error": "In our tests on 74 crystals, none a known magnet or with a U, 83 quadrupole couplings lay typically 10% from the measured ones, but small ones can be far off, and in four salts with nearly degenerate d orbitals Fe's Mössbauer splittings were mostly 1.6 to 3 times too large."}, "notes": ["The gradients are for atoms at rest. Vzz is the tensor's principal value of largest size. A coupling is the size of eQVzz/h, for the isotope's tabulated quadrupole moment Q (Stone, IAEA, INDC(NDS)-0833, 2021). A site's number counts its element's sites in the structure's order.", "The gradients are those of the magnetic state, whose order, uneven filling of the orbitals or slight distortion can give a site a gradient or an asymmetry that the structure's symmetry forbids. Where it makes a site's atoms differ, the largest is given. An NQR line leaves out the hyperfine field of that order, which would split it.", "The remaining notes are on the crystal's structure and ground state.", "In our tests on oxides, the gap in r²SCAN with a U missed measured ones by 0.5 eV on average, and was about as often too wide as too narrow.", "r²SCAN+U can choose the wrong magnetic order, or give one to a crystal that really has none."], "caution": "The crystal's structure or ground state is in some doubt; see the notes after the results.", "values": {"sites": {"Y1": {"Vzz_1e21_V_per_m2": 6.03, "asymmetry": 0.21}, "Y2": {"Vzz_1e21_V_per_m2": 6.04, "asymmetry": 0.28}, "Cr": {"Vzz_1e21_V_per_m2": -9.19, "asymmetry": 0.79, "isotope": "53Cr", "quadrupole_coupling_size_MHz": 33.3, "highest_NQR_line_MHz": 18.3}, "O1": {"Vzz_1e21_V_per_m2": -5.27, "asymmetry": 0.44, "Vzz_axis": "along b", "isotope": "17O", "quadrupole_coupling_size_MHz": 3.26, "highest_NQR_line_MHz": 0.945}, "O2": {"Vzz_1e21_V_per_m2": -5.57, "asymmetry": 0.67, "Vzz_axis": "along b", "isotope": "17O", "quadrupole_coupling_size_MHz": 3.45, "highest_NQR_line_MHz": 0.964}, "O3": {"Vzz_1e21_V_per_m2": -6.15, "asymmetry": 0.68, "Vzz_axis": "at 89° to its shortest bond (to Cr)", "isotope": "17O", "quadrupole_coupling_size_MHz": 3.81, "highest_NQR_line_MHz": 1.06}, "O4": {"Vzz_1e21_V_per_m2": -5.58, "asymmetry": 0.62, "Vzz_axis": "along b", "isotope": "17O", "quadrupole_coupling_size_MHz": 3.45, "highest_NQR_line_MHz": 0.972}, "O5": {"Vzz_1e21_V_per_m2": 1.96, "asymmetry": 0.22, "Vzz_axis": "along b", "isotope": "17O", "quadrupole_coupling_size_MHz": 1.21, "highest_NQR_line_MHz": 0.36}}}, "structure": {"cell": {"a": 10.159, "b": 3.786, "c": 10.9}, "sites": [["Y", "4c", 0.1092, 0.25, 0.2216], ["Y", "4c", 0.1397, 0.25, 0.552], ["Cr", "4c", 0.1776, 0.25, 0.8761], ["O", "4c", 0.0112, 0.25, 0.8438], ["O", "4c", 0.2276, 0.25, 0.0362], ["O", "4c", 0.2755, 0.25, 0.3783], ["O", "4c", 0.2655, 0.25, 0.7309], ["O", "4c", 0.492, 0.25, 0.1044]], "relaxed_in": "r²SCAN+U (U = 1 eV on Cr)", "starting_structure": "a guess, made by putting other elements into a known structure and scaling its cell"}, "ground_state": {"method": "r²SCAN+U", "program": "dft", "energy_above_hull_meV_per_atom": 17, "magnetic_order": "antiferromagnetic"}, "notes_on_the_results": {"notes": ["By Löwdin's projections, O2's p orbital along the axis of Vzz holds 1.74 electrons, and the two across it 1.62 each on average; O3's p orbital along the axis of Vzz holds 1.76 electrons, and the two across it 1.64 each on average; O4's p orbital along the axis of Vzz holds 1.73 electrons, and the two across it 1.62 each on average. These counts move charge from anions to cations, so they compare only between sites with like neighbours, and to about 0.03 electron. In our tests an imbalance of under 0.2 electron followed the gradient poorly.", "The remaining notes are on the crystal's structure and ground state.", "The crystal's relaxation moved far from the starting structure.", "The electrons with a U may settle in several states, and this is the lowest that a search found in this cell."]}, "run_times": {"this_property": ["r²SCAN+U single point with electric field gradients (32 atoms, 96 k-points, spin-polarised): 68 s on 16 vCPUs (AMD EPYC).", "r²SCAN+U single point (32 atoms, 96 k-points, spin-polarised): 73 s on 16 vCPUs (AMD EPYC).", "Together these used 38 vCPU-minutes."]}}